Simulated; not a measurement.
{"formula": "Ni5Pt2Zn2", "space_group": "P-1", "property": "plasma frequency and Fermi velocity", "method": {"name": "r²SCAN", "program": "The DFT code and BoltzTraP2 26.3.1", "known_error": "In our tests on 28 metals, its plasma frequencies missed the measured ones by 13% in the median and were mostly too high, most of all in the magnets Fe and FeSn, at 1.7 and 2.6 times the measured."}, "notes": ["BoltzTraP2 interpolated the bands from 2773 irreducible k-points. The sums over the Fermi surface are at 300 K, without spin–orbit coupling. The plasma frequency is Drude's, unscreened. All electrons are taken to have one mean free path λ, which isn't calculated. Correlations that make electrons heavier are left out.", "These are the figures of the magnetic order that is given, and can change much with that order.", "The remaining notes are on the crystal's structure and ground state.", "r²SCAN can give a metal moments that are too large, or that the real one lacks, and can choose the wrong order."], "values": {"plasma_frequency_eV": 4.53, "rms_fermi_velocity_1e5_m_per_s": 3.53, "resistivity_times_mean_free_path_1e-16_ohm_m2": 11.6, "lowest_plasma_frequency_eV": 4.14, "highest_plasma_frequency_eV": 5.01, "resistivity_times_mean_free_path_along_best_axis_1e-16_ohm_m2": 10.0, "resistivity_times_mean_free_path_along_worst_axis_1e-16_ohm_m2": 13.2, "spin_polarisation_of_current_percent": 67}, "structure": {"cell": {"a": 4.435, "b": 4.483, "c": 5.843, "alpha": 74.83, "beta": 83.24, "gamma": 80.17}, "sites": [["Ni", "1a", 0, 0, 0], ["Ni", "2i", 0.223, 0.1109, 0.5571], ["Ni", "2i", 0.3292, 0.6802, 0.3397], ["Pt", "2i", 0.1194, 0.5473, 0.7692], ["Zn", "2i", 0.4434, 0.2127, 0.1221]], "relaxed_in": "r²SCAN", "starting_structure": "a calculated one from the Alexandria database"}, "ground_state": {"method": "r²SCAN", "program": "dft", "energy_above_hull_meV_per_atom": 98, "magnetic_order": "ferromagnetic"}, "notes_on_the_results": {"notes": ["The plasma frequency is 5.01 eV at 26° from [1−11], 4.40 at 4° from [11−1] and 4.14 at 4° from [011], with a root mean square of 4.53.", "The resistivity times λ is 10.0 × 10⁻¹⁶ Ω m² at 18° from [1−11], 12.2 at 14° from [11−1] and 13.2 at 18° from [011], with a harmonic mean of 11.6.", "The mean plasma frequency is 4.14 eV for the majority spin and 1.84 eV for the minority spin, which add in squares. In these sums the two spins have 0.17 and 0.60 states per eV and atom, with root-mean-square velocities of 6.89 and 1.63 × 10⁵ m/s. With one relaxation time, the current's spin polarisation is 67%, in favour of the majority spin."]}, "run_times": {"this_property": ["r²SCAN single point with band energies, 12 runs (9 atoms, 924 k-points, spin-polarised): from 52 s to 2.2 min (both of those: bands at 462 k-points) on 16 vCPUs, summing to 15 min.", "BoltzTraP2, band interpolation and Boltzmann transport, 3 runs (9 atoms, 16 bands): from 23 s (380 irreducible k-points) to 90 s (2,773 irreducible k-points) on 4 vCPUs (AMD EPYC), summing to 2.5 min.", "Together these used 4.2 vCPU-hours."]}}